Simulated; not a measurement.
{"formula": "HfZnGa", "space_group": "Imma", "property": "orbital make-up of the electronic states", "method": {"name": "r²SCAN, with Löwdin's projections of the states", "program": "our DFT code", "known_error": "In our tests on 61 crystals, our DFT code and VASP agreed within 0.05 eV on a centre and 1 point on a share nine times in ten, but another choice of orbitals often changes a share by 10 to 60% of itself, and typically moves a centre by 0.1 eV, or by 0.3 for an early metal's d and 0.7 for a metal's p."}, "notes": ["Our DFT code projects the states on free atoms' orbitals, made orthogonal by Löwdin's method, and our own script averages over energy, so counts and shares are approximate.", "A shell's centre is the mean energy of the middle 80% of its filled states, over all its element's atoms, and its marks are the means around their 10% and 90% points. Its count includes its share of the bonds, so a formally empty shell has one too.", "In our tests against measurement (in arXiv:1505.05245 and arXiv:2007.11150), r²SCAN put the d states of Zn and Cd 1.6 to 3.2 eV too high.", "Energies are from the Fermi level, and states are counted down to −17 eV. A shell may have gaps between its marks, so its centre is a mean and needn't be a level. Weight in a distant band can pull a mark far out, and the centre too.", "Densities of states are of both spins, and are converged to about 5%, except beside narrow peaks and in dips. Those at the Fermi level are averaged over about 0.1 eV, so beside a steep edge they take in its tail.", "The rest of the states lies in shells that aren't named, such as most elements' outer s, or in no orbital, as between the atoms. Most metals' empty p shells aren't projected on, so their neighbours' counts and shares take in part of that weight.", "These states are calculated without spin–orbit coupling, which would split Hf 5d."], "caution": "The crystal's structure or ground state is in some doubt; see the notes after the results.", "structure": {"cell": {"a": 5.102, "b": 5.239, "c": 7.303}, "sites": [["Hf", "4e", 0, 0.25, 0.6252], ["Zn", "4c", 0.25, 0.25, 0.25], ["Ga", "4a", 0, 0, 0]], "relaxed_in": "r²SCAN", "starting_structure": "a guess, made by putting other elements into another crystal's structure, and relaxing or resizing it with learned potentials"}, "values": {"filled_shells": {"Hf 5d": {"electrons_per_atom": 3.3, "centre_eV": -1.84, "lower_mark_eV": -6.1, "upper_mark_eV": -0.3}, "Zn 3d": {"electrons_per_atom": 9.9, "centre_eV": -7.63, "lower_mark_eV": -8.1, "upper_mark_eV": -7.2}, "Ga 4s": {"electrons_per_atom": 1.1, "centre_eV": -7.3, "lower_mark_eV": -10.3, "upper_mark_eV": -2.7}, "Ga 4p": {"electrons_per_atom": 2.8, "centre_eV": -3.77, "lower_mark_eV": -8.2, "upper_mark_eV": -0.9}}, "states_at_the_fermi_level_per_eV_per_atom": 0.48, "mean_states_per_eV_per_atom_in_ranges_from_the_fermi_level": {"−1.5 to 0 eV": 0.58, "−0.3 to 0 eV": 0.51, "0 to 0.3 eV": 0.45, "0 to 1.5 eV": 0.3}, "shares_at_the_fermi_level_percent": {"Hf 5d": 73, "Ga 4p": 12, "Zn 3d": 1, "Ga 4s": 1, "the rest": 12}, "states_at_the_fermi_level_per_eV_per_atom_of_its_element": {"Hf 5d": 1.05, "Zn 3d": 0.02, "Ga 4s": 0.012, "Ga 4p": 0.18}}, "ground_state": {"method": "r²SCAN", "program": "our DFT code", "energy_above_hull_meV_per_atom": 50, "magnetic_order": "antiferromagnetic", "kind_of_order_is_decided_in_this_method": false}, "notes_on_the_results": {"notes": ["Within 1.5 eV of the Fermi level the density of states, per eV and atom and averaged over about 0.1 eV, is highest (0.76) at −0.70 eV. It stays above half of that from −2.78 to +0.33 eV, which reaches beyond those 1.5 eV. Within 1.5 eV of the Fermi level it is lowest (0.027) at +1.00 eV.", "The remaining notes are on the crystal's structure and ground state.", "The magnetic order is undecided, since the lowest states are too close to rank with confidence. Only some starts reach its moments, and DFT often gives such a metal moments that the real one lacks, so this one's may not be real."]}, "run_times": {"this_property": ["Our DFT code, r²SCAN single point with density of states, 2 runs (12 atoms, 256 k-points, 2,048-point k-mesh for the density of states, spin-polarised): 2.2 to 3.5 min each on 16 vCPUs (Intel Xeon)."]}}